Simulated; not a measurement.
{"formula": "BN", "crystal": "cubic BN", "space_group": "F-43m", "property": "the lattice thermal conductivity of a pure crystal", "method": {"programs": "VASP 6.6.1 for the forces, phono3py 4.13 for three-phonon scattering and the Boltzmann equation, FourPhonon 1.3 for four-phonon scattering, and our own scripts for the sum over the three lowest branches, isotope scattering (by Tamura's formula), relaxations and force constants", "steps": ["The pure crystal was relaxed in each method, at 0 K and with no thermal expansion. HSE06's was relaxed in r²SCAN with the hybrid's change in the forces and stress added, as found in a supercell of 64 atoms.", "Its harmonic force constants come from moving each atom by ±0.02 Å, in r²SCAN in a supercell of 216 atoms. HSE06's and PBEsol's are those, plus the method's own difference from r²SCAN in 64 atoms. Each supercell has one k-point, away from Γ, and a cutoff of 420 eV. The dipoles' long-range part has VASP's Born charges in PBEsol, and the electronic permittivity in r²SCAN from our DFT code. It's multiplied by 0.97 in HSE06 and 0.83 in PBEsol, as fitted to their distant force constants.", "Its third- and fourth-order constants were fitted to the forces in small, randomly shaken supercells, in r²SCAN and in PBEsol. HSE06 has no fit of its own. It takes r²SCAN's, with the third order multiplied by 1.06, the ratio of the two methods' cubic forces in one shaken supercell.", "The conductivity is the lattice's alone, with three-phonon, four-phonon and natural isotope scattering, and is a mean over directions unless one is named. Relaxation times were summed over a mesh of 29,791 wavevectors, except in the three lowest branches, which our own script summed over 6,000 distinct ones that crowd towards Γ. There the three- and four-phonon rates are interpolated, with the three-phonon ones near Γ calculated on meshes two and four times as fine. For longer waves than were calculated, both are taken to fall as the square of the frequency. What the full solution of the Boltzmann equation adds to the relaxation times' result was taken from a mesh of 9,261 wavevectors, and the tunnelling between branches was added."], "known_error": "Against measurements on 12 pure diamond, zincblende and wurtzite crystals at 300 K, the conductivity is typically off by 6% in r²SCAN, 7% in HSE06 and 8% in PBEsol, and ten are within 20% in every method. CdTe and ZnTe are 22 to 64% too high, though those samples conduct about a quarter less than handbooks give. No oxide, and no other structure, was among them. "}, "results": {"r²SCAN": {"mean_conductivity_W_per_m_K": {"200 K": 1530, "300 K": 788, "400 K": 588, "600 K": 414}, "at_300_K_W_per_m_K": {"with no isotope scattering": 1810, "with boundaries that limit free paths to 20 nm": 67.5, "with boundaries that limit free paths to 100 nm": 216, "with boundaries that limit free paths to 1000 nm": 535}, "below_which_10_50_and_90_percent_of_the_heat_is_carried_by_relaxation_times_at_300_K": {"frequency_THz": [2.8, 11, 20], "free_path_nm": [73, 270, 4200]}, "highest_phonon_THz": 38.7, "the_three_speeds_of_sound_averaged_over_directions_km_per_s": [10.4, 11.3, 16.4]}, "HSE06": {"mean_conductivity_W_per_m_K": {"200 K": 1720, "300 K": 879, "400 K": 651, "600 K": 460}, "at_300_K_W_per_m_K": {"with no isotope scattering": 1990, "with boundaries that limit free paths to 20 nm": 69.4, "with boundaries that limit free paths to 100 nm": 226, "with boundaries that limit free paths to 1000 nm": 579}, "below_which_10_50_and_90_percent_of_the_heat_is_carried_by_relaxation_times_at_300_K": {"frequency_THz": [2.7, 11, 20], "free_path_nm": [77, 310, 4900]}, "highest_phonon_THz": 39.5, "the_three_speeds_of_sound_averaged_over_directions_km_per_s": [10.5, 11.4, 16.6]}, "PBEsol": {"mean_conductivity_W_per_m_K": {"200 K": 1640, "300 K": 844, "400 K": 626, "600 K": 436}, "at_300_K_W_per_m_K": {"with no isotope scattering": 1840, "with boundaries that limit free paths to 20 nm": 69.5, "with boundaries that limit free paths to 100 nm": 225, "with boundaries that limit free paths to 1000 nm": 566}, "below_which_10_50_and_90_percent_of_the_heat_is_carried_by_relaxation_times_at_300_K": {"frequency_THz": [2.7, 11, 20], "free_path_nm": [76, 290, 4500]}, "highest_phonon_THz": 38.0, "the_three_speeds_of_sound_averaged_over_directions_km_per_s": [10.2, 11.1, 16.2]}}, "agreement": "Beside r²SCAN's mean conductivity at 300 K, HSE06's is 11% higher and PBEsol's is 7.1% higher. Both take part of their force constants from r²SCAN, so the three aren't independent.", "structure": {"cell_in_Å": {"r²SCAN": {"a": 3.613}, "HSE06": {"a": 3.597}, "PBEsol": {"a": 3.607}}, "sites_in_r²SCAN": [["B", "4a", 0.0, 0.0, 0.0], ["N", "4c", 0.25, 0.25, 0.25]], "starting_structure": "a measured one from the Crystallography Open Database"}, "run_times": ["r²SCAN relaxation of the host in VASP (2 atoms): 50 s on 16 vCPUs (AMD EPYC).", "r²SCAN single point of the host's supercell in VASP, 10 runs (64 to 216 atoms): 20 to 240 s each on 32 vCPUs (AMD EPYC, Intel Xeon).", "r²SCAN force constants of the host in VASP, 2 runs (216 atoms): 798 to 950 s each on 32 vCPUs (AMD EPYC).", "the choice of shaken supercells: 2 s on 4 vCPUs (Intel Xeon).", "r²SCAN forces in a shaken supercell of the host in VASP, 38 runs (16 to 32 atoms): 29 to 169 s each on 16 vCPUs (AMD EPYC, Intel Xeon).", "PBEsol relaxation of the host in VASP (2 atoms): 34 s on 16 vCPUs (AMD EPYC).", "PBEsol Born charges of the host in VASP (2 atoms): 221 s on 32 vCPUs (AMD EPYC).", "the fit of the host's anharmonic force constants, 2 runs: 4 to 5 s each on 16 vCPUs (AMD EPYC, Intel Xeon).", "three-phonon and isotope scattering in phono3py, 3 runs: 509 to 557 s each on 16 vCPUs (AMD EPYC).", "four-phonon scattering in FourPhonon, 12 runs: 15 to 25 s each on 16 vCPUs (AMD EPYC, Intel Xeon).", "three-phonon scattering near Γ, on finer meshes, in phono3py, 9 runs: 70 to 242 s each on 16 vCPUs (AMD EPYC, Intel Xeon).", "the pure crystal's Boltzmann equation in phono3py, 3 runs: 123 to 240 s each on 16 vCPUs (AMD EPYC, Intel Xeon).", "HSE06 single point of the host's supercell in VASP, 20 runs (64 atoms): 39 to 469 s each on 32 vCPUs (AMD EPYC, Intel Xeon).", "r²SCAN relaxation of the host, with the hybrid's change in its forces and stress added, in VASP, 2 runs (2 atoms): 43 to 67 s each on 16 vCPUs (AMD EPYC).", "HSE06 force constants of the host in VASP, 2 runs (64 atoms): 163 to 188 s each on 32 vCPUs (AMD EPYC, Intel Xeon).", "r²SCAN force constants of the host in VASP, 2 runs (64 atoms): 118 to 125 s each on 16 vCPUs (AMD EPYC, Intel Xeon).", "PBEsol single point of the host's supercell in VASP, 3 runs (64 atoms): 13 to 102 s each on 32 vCPUs (AMD EPYC).", "PBEsol force constants of the host in VASP, 2 runs (64 atoms): 64 to 70 s each on 16 vCPUs (AMD EPYC).", "PBEsol forces in a shaken supercell of the host in VASP, 38 runs (16 to 32 atoms): 16 to 132 s each on 16 vCPUs (AMD EPYC, Intel Xeon)."]}